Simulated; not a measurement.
{"subject": "A step of wet etching: the Si–C bond of SiF₃–CH₃, attacked in water by F⁻, with 2 further water molecules", "context": "The cluster is a free molecule that stands for one site of a low-k organosilicate, with no lattice to hold it. The etchant is met in ammonium fluoride and buffered HF. Clusters and etchants are crossed systematically, so this needn't be a workable etch, and one step's rate isn't a film's etch rate.", "cluster_smiles": "F[Si:1](F)(F)[CH3:2]", "etchant_smiles": "[F-:3]", "numbered_atoms": "1 is the centre, 2 leaves it, and 3 or an atom like it attacks. Protons on N, O, S and halogens are free to move, so the names are of the starting forms.", "total_charge": -1, "method": {"search": "A learned potential (OrbMol-v2), with a correction for the solvent that we fitted to DFT, searched at random for the complexes, intermediates and saddles, with protons passing directly or by way of the other molecules. It kept only paths on which the named etchant breaks the named bond, though a water may bind the centre too, and which leave the cluster's other bonds whole. So an attack by another of the molecules, on another bond or on a capping group may be faster. Most of that search ran on a quicker network that we taught to copy the potential, which then refined the lowest. All structures are closed shells, so no path by way of radicals, or of the solid's own electrons and holes, was searched.", "structures_and_vibrations": "B3LYP-D4 in PySCF, in a C-PCM continuum of water with SMD's radii (but at least 2 Å for metals), then converged the lowest candidates, followed each saddle downhill to both its ends by relaxations in short steps, and gave the vibrations, by differences of its forces. Its basis is def2-SVP on H to F, and def2-TZVP on heavier atoms without the main groups' f functions, with diffuse functions on N, chalcogens and halogens. Every structure, vibration and energy here is from DFT or beyond. ", "energies": "Final energies are single points by PySCF, in the def2-TZVPD basis with density fitting, in SMD's continuum of water at 25 °C, with SMD18's radii for Br and I and at least 2 Å for each metal. Elements past Kr have def2's scalar-relativistic core potentials, and there is no other relativity, no spin–orbit coupling and no counterpoise correction. The second continuum is C-PCM, with 1.2 times the van der Waals radii (1.32 Å for H, and at least 2.4 Å for metals) and no surface tensions. The values in a vacuum are on the same structures. There most ions with two or more negative charges don't bind their last electrons, which only the basis holds in. CCSD(T) is a composite estimate of its basis limit in a vacuum, with ωB97M-V's solvation energy added: Hartree–Fock in quadruple zeta, MP2's correlation extrapolated from triple and quadruple zeta (both by PySCF), and Psi4's DLPNO-CCSD(T) less its local MP2 in triple zeta, with its normal cut-offs, but for a tight one on pairs and looser ones on triples. The bases are jun-cc-pV(n+d)Z for H, B to F and Al to Cl, cc-pwCVnZ for the d block, and aug-cc-pwCVnZ less its highest diffuse shell for the heavier p block, with core potentials from Cu on. The d block's outer cores and the heavier p block's d shells are correlated, and other cores are frozen. On 14 small reactions of ours, the local approximation was 0.014 eV (0.6% of their mean size) from canonical CCSD(T) on average, and at most 0.04 eV (3%), and bound every complex a little too weakly.", "charges_and_bond_orders": "Charges, Wiberg's bond orders (both in intrinsic atomic orbitals) and frontier levels are ωB97M-V's in SMD. Atoms are numbered by their lines in that point's own structure, and angles are in degrees.", "free_energies": "A free energy adds to each method's energy the zero-point and thermal terms of a rigid rotor and harmonic oscillator, with Grimme's free-rotor entropy for soft modes, at 1 mol/L. Each state is the lowest arrangement that was found for it, with no symmetry number or entropy of conformers, so values are for one bond. Changes of conformer and of hydrogen bonds, the moves of protons away from an intermediate's centre or within the reactants' and products' complexes, and a metal's uptake of water are all taken to be fast.", "barriers_and_rates": "The barrier is the largest rise in free energy along the path, from the separate reactants, their complex, or any intermediate that is reached before that rise's top. B3LYP-D4, with estimated thermal terms, judges which minima off the path are so reached. But where such a minimum seemed deep enough to raise the barrier, and its way in lay within about 30 kJ/mol of that top, ωB97M-V at 25 °C settles it for all methods. Every method's barrier is along the path that is lowest by ωB97M-V, which needn't be its own lowest. Rates are Eyring's, with no tunnelling or recrossing. The continuum is that of pure water at 25 °C at every temperature, which is a rough stand-in for a hot or concentrated bath, and its own entropy is counted in the energy. Bringing molecules together costs a gas's entropy here, so a barrier from the separate reactants probably grows too fast with temperature, by roughly 15 kJ/mol in 100 K, and these rates give no reliable activation energy."}, "known_errors": "These calculations missed their check against measurements, in every method. On 31 measured rates of molecules in water, ωB97M-V's barriers are 13 kJ/mol (17%) off on average, which is over a hundredfold in rate. It orders 49 of 53 clearly different pairs of molecules' rates rightly, but its differences are about as far off as the measured ones are large. Against 19 etch rates of Si, Ge and their compounds, each taken as one site's barrier, it's 27 kJ/mol (30%) off, and orders only 16 of 21 clear pairs rightly, so it doesn't predict selectivities. Its 22 activation energies are 30 kJ/mol (51%) too low on average. No molecule tested an oxidation, fluoride's attack on Si, or any bond of Si or Ge but Si–O, and nothing tested HfO₂, ZrO₂, a low-k film or any III–V compound but AlN. In our own tests, three new searches in place of the one, with an earlier and less thorough way of following them up, moved 102 barriers by 4 kJ/mol (6%) on average, 13 of them by over 10, and by at most 26. Converging and vibrating the structures again in a triple-zeta basis on every atom moved 21 smaller cases' barriers by 1.2 kJ/mol (1.4%) on average, and by at most 4. The forces leave out the grid's response. Adding it, on a finer grid, moved 34 structures' free energies by 0.3 kJ/mol on average (0.4% of a typical barrier), and by at most 3.", "separate_reactants": {"about": "The zero of every level is the cluster alone at 1 mol/L, and the etchant together with its waters at 1 mol/L, each in the continuum.", "cluster": {"centre": "Si2", "centre's_charge": 2.04, "centre's_neighbours": [{"atoms": "Si2–C1", "group": "CH₃, which leaves", "length_ang": 1.815, "bond_order": 0.85, "charge": -0.97}, {"atoms": "Si2–F3", "group": "F", "length_ang": 1.599, "bond_order": 0.65, "charge": -0.57, "hydrogen_bonds_accepted": 0, "angle_from_the_leaving_atom": 113}, {"atoms": "Si2–F4", "group": "F", "length_ang": 1.599, "bond_order": 0.65, "charge": -0.57, "hydrogen_bonds_accepted": 0, "angle_from_the_leaving_atom": 113}, {"atoms": "Si2–F5", "group": "F", "length_ang": 1.599, "bond_order": 0.65, "charge": -0.57, "hydrogen_bonds_accepted": 0, "angle_from_the_leaving_atom": 113}], "highest_filled_eV": -12.514, "lowest_empty_eV": 0.85}, "etchant_with_its_waters": {"molecules": "F⁻ + 2 H₂O", "highest_filled_eV": -10.877, "imaginary_modes_counted_as_real_per_cm": ["32i"]}}, "mechanism": "associative: the centre takes a new group, and the bond breaks afterwards", "lowest_path_found": [{"point": "held point 1", "what": "No lower saddle was found for this part, in which Si2–F6 forms. In its place this is the structure relaxed with Si2–F6 held apart, from which DFT falls to the bonded side when it's let go.", "force_left_on_that_bond_eV_per_ang": 0.04, "free_energy_at_25_C_kJ_per_mol": {"ωB97M-V": 30.6, "PBE0-D3(BJ)": 32.7, "r²SCAN-D4": 27.8, "LC-ωPBE-D3(BJ)": 33.4, "CCSD(T)": 31.8, "ωB97M-V in C-PCM": 35.9}, "energy_without_thermal_terms_by_ωB97M-V_kJ_per_mol": -17.3, "centre": "Si2", "centre's_charge": 2.02, "centre's_neighbours": [{"atoms": "Si2–C5", "group": "CH₃, which leaves", "length_ang": 1.815, "bond_order": 0.85, "charge": -0.96}, {"atoms": "Si2–F1", "group": "F", "length_ang": 1.605, "bond_order": 0.64, "charge": -0.58, "hydrogen_bonds_accepted": 0, "angle_from_the_leaving_atom": 112}, {"atoms": "Si2–F3", "group": "F", "length_ang": 1.598, "bond_order": 0.65, "charge": -0.57, "hydrogen_bonds_accepted": 0, "angle_from_the_leaving_atom": 115}, {"atoms": "Si2–F4", "group": "F", "length_ang": 1.599, "bond_order": 0.65, "charge": -0.57, "hydrogen_bonds_accepted": 0, "angle_from_the_leaving_atom": 115}, {"atoms": "Si2–F6", "group": "F", "length_ang": 3.279, "bond_order": 0, "charge": -0.75, "hydrogen_bonds_accepted": 2, "angle_from_the_leaving_atom": 75}]}, {"point": "intermediate 1", "what": "an adduct", "molecules": "SiCH₃F₄⁻ + 2 H₂O", "free_energy_at_25_C_kJ_per_mol": {"ωB97M-V": -21.6, "PBE0-D3(BJ)": -14.4, "r²SCAN-D4": -20.3, "LC-ωPBE-D3(BJ)": -14.4, "CCSD(T)": -21.2, "ωB97M-V in C-PCM": -23.3}, "energy_without_thermal_terms_by_ωB97M-V_kJ_per_mol": -77.2, "centre": "Si2", "centre's_charge": 1.96, "centre's_neighbours": [{"atoms": "Si2–C5", "group": "CH₃, which leaves", "length_ang": 1.861, "bond_order": 0.78, "charge": -0.95}, {"atoms": "Si2–F1", "group": "F", "length_ang": 1.707, "bond_order": 0.51, "charge": -0.66, "hydrogen_bonds_accepted": 0, "angle_from_the_leaving_atom": 95}, {"atoms": "Si2–F3", "group": "F", "length_ang": 1.748, "bond_order": 0.46, "charge": -0.63, "hydrogen_bonds_accepted": 1, "angle_from_the_leaving_atom": 92}, {"atoms": "Si2–F4", "group": "F", "length_ang": 1.659, "bond_order": 0.58, "charge": -0.59, "hydrogen_bonds_accepted": 1, "angle_from_the_leaving_atom": 121}, {"atoms": "Si2–F6", "group": "F", "length_ang": 1.646, "bond_order": 0.6, "charge": -0.6, "hydrogen_bonds_accepted": 0, "angle_from_the_leaving_atom": 122}], "imaginary_modes_counted_as_real_per_cm": ["6i"]}, {"point": "saddle 1", "what": "Between the two ends of its descents, Si2–O8 forms, Si2–C5 breaks and H14 moves from O8 to C5.", "unstable_mode_per_cm": "1470i", "that_mode_mostly_changes": ["C5–H14", "O8–H14"], "free_energy_at_25_C_kJ_per_mol": {"ωB97M-V": 108.3, "PBE0-D3(BJ)": 111.3, "r²SCAN-D4": 95.3, "LC-ωPBE-D3(BJ)": 112.7, "CCSD(T)": 117.5, "ωB97M-V in C-PCM": 104.8}, "energy_without_thermal_terms_by_ωB97M-V_kJ_per_mol": 55.1, "centre": "Si2", "centre's_charge": 1.98, "centre's_neighbours": [{"atoms": "Si2–C5", "group": "CH₃, which leaves", "length_ang": 2.136, "bond_order": 0.39, "charge": -0.92}, {"atoms": "Si2–F1", "group": "F", "length_ang": 1.669, "bond_order": 0.55, "charge": -0.63, "hydrogen_bonds_accepted": 0, "angle_from_the_leaving_atom": 91}, {"atoms": "Si2–F3", "group": "F", "length_ang": 1.693, "bond_order": 0.51, "charge": -0.65, "hydrogen_bonds_accepted": 0, "angle_from_the_leaving_atom": 89}, {"atoms": "Si2–F4", "group": "F", "length_ang": 1.686, "bond_order": 0.51, "charge": -0.65, "hydrogen_bonds_accepted": 0, "angle_from_the_leaving_atom": 89}, {"atoms": "Si2–F6", "group": "F", "length_ang": 1.675, "bond_order": 0.55, "charge": -0.63, "hydrogen_bonds_accepted": 0, "angle_from_the_leaving_atom": 173}, {"atoms": "Si2–O8", "group": "OH₂", "length_ang": 1.897, "bond_order": 0.38, "charge": -0.79, "hydrogen_bonds_accepted": 1, "angle_from_the_leaving_atom": 79}], "other_changing_bonds": [{"atoms": "C5–H14", "length_ang": 1.415, "bond_order": 0.35}, {"atoms": "O8–H14", "length_ang": 1.227, "bond_order": 0.39}]}, {"point": "the products' complex", "molecules": "SiHOF₄⁻ + CH₄ + H₂O", "free_energy_at_25_C_kJ_per_mol": {"ωB97M-V": -122.3, "PBE0-D3(BJ)": -109.8, "r²SCAN-D4": -124.4, "LC-ωPBE-D3(BJ)": -113.7, "CCSD(T)": -126.2, "ωB97M-V in C-PCM": -128.7}, "energy_without_thermal_terms_by_ωB97M-V_kJ_per_mol": -172.6, "centre": "Si2", "centre's_charge": 2.05, "centre's_neighbours": [{"atoms": "Si2–C5", "group": "CH₄, which leaves", "length_ang": 4.031, "bond_order": 0, "charge": -0.67}, {"atoms": "Si2–F1", "group": "F", "length_ang": 1.639, "bond_order": 0.59, "charge": -0.61, "hydrogen_bonds_accepted": 0}, {"atoms": "Si2–F3", "group": "F", "length_ang": 1.698, "bond_order": 0.52, "charge": -0.65, "hydrogen_bonds_accepted": 0}, {"atoms": "Si2–F4", "group": "F", "length_ang": 1.638, "bond_order": 0.59, "charge": -0.61, "hydrogen_bonds_accepted": 0}, {"atoms": "Si2–F6", "group": "F", "length_ang": 1.686, "bond_order": 0.52, "charge": -0.65, "hydrogen_bonds_accepted": 0}, {"atoms": "Si2–O8", "group": "OH", "length_ang": 1.668, "bond_order": 0.69, "charge": -0.89, "hydrogen_bonds_accepted": 1}], "imaginary_modes_counted_as_real_per_cm": ["27i"]}], "barrier": {"at_25_C_kJ_per_mol": {"ωB97M-V": 129.9, "PBE0-D3(BJ)": 125.7, "r²SCAN-D4": 115.6, "LC-ωPBE-D3(BJ)": 127.2, "CCSD(T)": 138.7, "ωB97M-V in C-PCM": 128.1}, "range_over_the_methods_kJ_per_mol": 23.1, "that_range_as_percent_of_ωB97M-V's_barrier": 18, "by_ωB97M-V_it_runs": "from intermediate 1 to saddle 1", "its_parts_by_ωB97M-V_kJ_per_mol": {"energy_in_a_vacuum": 153.8, "the_continuum": -21.4, "zero_point_energy": -9.5, "thermal_enthalpy": -4.1, "minus_T_times_entropy": 11.2}, "the_same_rise_by_the_structures'_B3LYP-D4_kJ_per_mol": 144.0}, "rates": [{"celsius": 25, "barrier_by_ωB97M-V_kJ_per_mol": 129.9, "log10_of_the_rate_per_second_with_1_mol_per_L_of_etchant": {"ωB97M-V": -10.0, "PBE0-D3(BJ)": -9.2, "r²SCAN-D4": -7.5, "LC-ωPBE-D3(BJ)": -9.5, "CCSD(T)": -11.5, "ωB97M-V in C-PCM": -9.6}, "log10_of_the_dilute_rate_constant_from_the_separate_reactants_by_ωB97M-V_L_per_mol_s": -6.2}, {"celsius": 80, "barrier_by_ωB97M-V_kJ_per_mol": 131.7, "log10_of_the_rate_per_second_with_1_mol_per_L_of_etchant": {"ωB97M-V": -6.6, "PBE0-D3(BJ)": -6.0, "r²SCAN-D4": -4.5, "LC-ωPBE-D3(BJ)": -6.2, "CCSD(T)": -7.9, "ωB97M-V in C-PCM": -6.3}}], "no_reactants'_complex": "By ωB97M-V at 25 °C, the lowest that was found lies above both the separate reactants and a saddle or held point that leads on from it, so it's left out, and the path starts from the separate reactants.", "another_path": {"mechanism": "associative: the centre takes a new group, and the bond breaks afterwards", "points": ["held point 1", "intermediate 1", {"point": "saddle 2", "what": "Between the two ends of its descents, Si2–O8 forms.", "unstable_mode_per_cm": "67i", "that_mode_mostly_changes": ["Si2–O8"], "free_energy_at_25_C_kJ_per_mol": {"ωB97M-V": 5.4, "PBE0-D3(BJ)": 20.4, "r²SCAN-D4": 9.1, "LC-ωPBE-D3(BJ)": 16.0, "CCSD(T)": 10.5, "ωB97M-V in C-PCM": 1.9}, "energy_without_thermal_terms_by_ωB97M-V_kJ_per_mol": -51.5, "note": "By ωB97M-V, with the thermal terms, it lies under a neighbouring minimum, and so is no barrier from that side.", "centre": "Si2", "centre's_charge": 1.92, "centre's_neighbours": [{"atoms": "Si2–C5", "group": "CH₃, which leaves", "length_ang": 1.879, "bond_order": 0.74, "charge": -0.94}, {"atoms": "Si2–F1", "group": "F", "length_ang": 1.699, "bond_order": 0.52, "charge": -0.65, "hydrogen_bonds_accepted": 0, "angle_from_the_leaving_atom": 102}, {"atoms": "Si2–F3", "group": "F", "length_ang": 1.698, "bond_order": 0.52, "charge": -0.65, "hydrogen_bonds_accepted": 0, "angle_from_the_leaving_atom": 99}, {"atoms": "Si2–F4", "group": "F", "length_ang": 1.695, "bond_order": 0.52, "charge": -0.65, "hydrogen_bonds_accepted": 0, "angle_from_the_leaving_atom": 101}, {"atoms": "Si2–F6", "group": "F", "length_ang": 1.701, "bond_order": 0.52, "charge": -0.65, "hydrogen_bonds_accepted": 0, "angle_from_the_leaving_atom": 100}, {"atoms": "Si2–O8", "group": "OH₂", "length_ang": 2.402, "bond_order": 0.18, "charge": -0.75, "hydrogen_bonds_accepted": 0, "angle_from_the_leaving_atom": 179}], "other_imaginary_modes_counted_as_real_per_cm": ["14i"]}, {"point": "intermediate 2", "what": "an adduct", "molecules": "SiCH₅OF₄⁻ + H₂O", "free_energy_at_25_C_kJ_per_mol": {"ωB97M-V": 6.4, "PBE0-D3(BJ)": 21.6, "r²SCAN-D4": 10.0, "LC-ωPBE-D3(BJ)": 16.3, "CCSD(T)": 12.4, "ωB97M-V in C-PCM": 2.9}, "energy_without_thermal_terms_by_ωB97M-V_kJ_per_mol": -54.5, "centre": "Si2", "centre's_charge": 1.9, "centre's_neighbours": [{"atoms": "Si2–C5", "group": "CH₃, which leaves", "length_ang": 1.892, "bond_order": 0.72, "charge": -0.93}, {"atoms": "Si2–F1", "group": "F", "length_ang": 1.713, "bond_order": 0.5, "charge": -0.66, "hydrogen_bonds_accepted": 0, "angle_from_the_leaving_atom": 96}, {"atoms": "Si2–F3", "group": "F", "length_ang": 1.707, "bond_order": 0.5, "charge": -0.66, "hydrogen_bonds_accepted": 0, "angle_from_the_leaving_atom": 99}, {"atoms": "Si2–F4", "group": "F", "length_ang": 1.709, "bond_order": 0.5, "charge": -0.66, "hydrogen_bonds_accepted": 0, "angle_from_the_leaving_atom": 98}, {"atoms": "Si2–F6", "group": "F", "length_ang": 1.713, "bond_order": 0.5, "charge": -0.66, "hydrogen_bonds_accepted": 0, "angle_from_the_leaving_atom": 99}, {"atoms": "Si2–O8", "group": "OH₂", "length_ang": 2.132, "bond_order": 0.28, "charge": -0.71, "hydrogen_bonds_accepted": 0, "angle_from_the_leaving_atom": 179}]}, {"point": "saddle 3", "what": "Between the two ends of its descents, Si2–C5 breaks and H14 moves from O8 to C5.", "unstable_mode_per_cm": "1499i", "that_mode_mostly_changes": ["C5–H14", "O8–H14"], "free_energy_at_25_C_kJ_per_mol": {"ωB97M-V": 109.0, "PBE0-D3(BJ)": 112.5, "r²SCAN-D4": 95.1, "LC-ωPBE-D3(BJ)": 115.3, "CCSD(T)": 118.3, "ωB97M-V in C-PCM": 104.7}, "energy_without_thermal_terms_by_ωB97M-V_kJ_per_mol": 51.3, "centre": "Si2", "centre's_charge": 1.98, "centre's_neighbours": [{"atoms": "Si2–C5", "group": "CH₃, which leaves", "length_ang": 2.159, "bond_order": 0.37, "charge": -0.92}, {"atoms": "Si2–F1", "group": "F", "length_ang": 1.716, "bond_order": 0.49, "charge": -0.63, "hydrogen_bonds_accepted": 1, "angle_from_the_leaving_atom": 88}, {"atoms": "Si2–F3", "group": "F", "length_ang": 1.687, "bond_order": 0.52, "charge": -0.65, "hydrogen_bonds_accepted": 0, "angle_from_the_leaving_atom": 89}, {"atoms": "Si2–F4", "group": "F", "length_ang": 1.673, "bond_order": 0.54, "charge": -0.63, "hydrogen_bonds_accepted": 0, "angle_from_the_leaving_atom": 90}, {"atoms": "Si2–F6", "group": "F", "length_ang": 1.674, "bond_order": 0.55, "charge": -0.63, "hydrogen_bonds_accepted": 0, "angle_from_the_leaving_atom": 174}, {"atoms": "Si2–O8", "group": "OH₂", "length_ang": 1.85, "bond_order": 0.43, "charge": -0.83, "hydrogen_bonds_accepted": 0, "angle_from_the_leaving_atom": 80}], "other_changing_bonds": [{"atoms": "C5–H14", "length_ang": 1.409, "bond_order": 0.37}, {"atoms": "O8–H14", "length_ang": 1.234, "bond_order": 0.39}]}, "the products' complex"], "barrier_at_25_C_kJ_per_mol": {"ωB97M-V": 130.7, "PBE0-D3(BJ)": 127.0, "r²SCAN-D4": 115.4, "LC-ωPBE-D3(BJ)": 129.7, "CCSD(T)": 139.5, "ωB97M-V in C-PCM": 128.0}}, "other_minima": [{"point": "intermediate 3", "what": "an adduct", "molecules": "SiCH₄OF₃⁻ + HF + H₂O", "free_energy_at_25_C_kJ_per_mol": {"ωB97M-V": 3.7, "PBE0-D3(BJ)": 7.9, "r²SCAN-D4": 3.0, "LC-ωPBE-D3(BJ)": 7.8, "CCSD(T)": 5.8, "ωB97M-V in C-PCM": -1.9}, "energy_without_thermal_terms_by_ωB97M-V_kJ_per_mol": -54.5, "centre": "Si2", "centre's_charge": 1.92, "centre's_neighbours": [{"atoms": "Si2–C5", "group": "CH₃, which leaves", "length_ang": 1.864, "bond_order": 0.77, "charge": -0.94}, {"atoms": "Si2–F1", "group": "F", "length_ang": 1.65, "bond_order": 0.59, "charge": -0.61, "hydrogen_bonds_accepted": 0, "angle_from_the_leaving_atom": 119}, {"atoms": "Si2–F3", "group": "F", "length_ang": 1.724, "bond_order": 0.49, "charge": -0.66, "hydrogen_bonds_accepted": 0, "angle_from_the_leaving_atom": 95}, {"atoms": "Si2–F4", "group": "F", "length_ang": 1.739, "bond_order": 0.46, "charge": -0.64, "hydrogen_bonds_accepted": 1, "angle_from_the_leaving_atom": 92}, {"atoms": "Si2–O8", "group": "OH", "length_ang": 1.706, "bond_order": 0.64, "charge": -0.83, "hydrogen_bonds_accepted": 1, "angle_from_the_leaving_atom": 123}]}], "net_reaction": {"about": "That bond's reaction with the neutral reagent, between separate molecules in the continuum with no explicit water, each at 1 mol/L but for water, which is pure. Against eight measured equilibria, ωB97M-V's net reactions are 28 kJ/mol (109%) too favourable for the four in which HF replaces a borate's OH, and 6 (47%) off on average for the rest. Against the NBS tables (Wagman et al., J. Phys. Chem. Ref. Data 11, Suppl. 2, 1982), ωB97M-V in SMD hydrates a lone HF 14 kJ/mol (43%) too weakly, and a water 4 kJ/mol (16%) too strongly, which by itself makes the side with HF too high.", "smiles": "C[Si](F)(F)F + F >> C + F[Si](F)(F)F", "free_energy_at_25_C_kJ_per_mol": {"ωB97M-V": -93.1, "PBE0-D3(BJ)": -87.0, "r²SCAN-D4": -101.4, "LC-ωPBE-D3(BJ)": -85.7, "CCSD(T)": -99.3, "ωB97M-V in C-PCM": -100.1}, "energy_without_thermal_terms_by_ωB97M-V_kJ_per_mol": -92.0}, "other_saddles_or_held_points": {"about": "These are the structures' own B3LYP-D4 energies, with no thermal terms, above the separate reactants. None is on the paths above.", "list": [{"between": ["intermediate 3", "intermediate 1"], "is_a_saddle": true, "energy_kJ_per_mol": 21.8, "changing_bonds_ang": ["Si–F 2.47", "Si–O 1.91", "F–H 1.46", "O–H 1.03"]}, {"between": ["the products' complex", "intermediate 3"], "is_a_saddle": true, "energy_kJ_per_mol": 90.3, "changing_bonds_ang": ["Si–C 2.10", "Si–F 2.88", "C–H 1.27", "F–H 1.32"]}]}, "starts_in_the_search": 9143, "series": ["Si–CH₃, with OH or F on the centre, in which what changes is the number of F groups on the centre", "SiF₃ bound to an organic group, in which what changes is the group that leaves", "SiF₃ bound to a bridging C, in which what changes is the group that leaves", "SiF₃–CH₃ with each etchant"], "structures_ang": {"the separate cluster": ["C -0.373 -0.771 -0.523", "Si 0.302 0.623 0.422", "F 0.434 0.323 1.987", "F 1.766 1.061 -0.048", "F -0.587 1.948 0.321", "H 0.281 -1.651 -0.417", "H -0.444 -0.506 -1.590", "H -1.378 -1.027 -0.152"], "held point 1": ["F -1.969 2.382 -0.352", "Si -0.864 1.273 0.003", "F -1.600 -0.111 -0.308", "F -0.721 1.367 1.592", "C 0.678 1.549 -0.913", "F 1.099 -1.179 0.943", "O -0.815 -1.956 2.435", "O 0.980 -2.029 -1.458", "H 0.501 1.421 -1.993", "H 1.039 2.573 -0.733", "H 1.438 0.828 -0.581", "H -1.620 -1.566 2.064", "H -0.073 -1.635 1.832", "H 0.902 -1.243 -2.016", "H 1.023 -1.673 -0.516"], "intermediate 1": ["F 0.994 2.725 -0.426", "Si -0.009 1.529 0.266", "F -1.215 0.421 0.877", "F -0.668 1.281 -1.237", "C 1.385 0.461 0.880", "F -0.702 2.688 1.208", "O -0.596 -1.392 -2.378", "O -1.184 -2.222 0.247", "H 1.449 -0.437 0.243", "H 2.359 0.970 0.850", "H 1.190 0.113 1.906", "H -0.606 -0.437 -2.192", "H -0.779 -1.790 -1.497", "H -1.193 -1.289 0.555", "H -0.425 -2.623 0.698"], "saddle 1": ["F -0.637 1.311 2.136", "Si 0.145 0.548 0.874", "F 1.057 -0.417 1.925", "F -0.734 1.393 -0.291", "C -1.354 -0.973 0.828", "F 1.405 1.646 0.758", "O 1.147 0.724 -3.021", "O 0.777 -0.526 -0.556", "H -2.258 -0.359 0.718", "H -1.519 -1.842 0.156", "H -1.290 -1.394 1.839", "H 0.991 1.666 -2.853", "H 1.000 0.294 -2.149", "H -0.253 -0.975 -0.062", "H 1.522 -1.097 -0.303"], "the products' complex": ["F -0.694 -3.295 -1.300", "Si -0.600 -1.753 -0.755", "F -0.676 -2.327 0.842", "F -2.027 -0.980 -0.530", "C -0.312 1.523 1.577", "F -0.553 -1.195 -2.344", "O 1.579 1.428 -1.572", "O 0.870 -1.019 -0.471", "H 0.748 1.732 1.374", "H -0.408 0.518 2.012", "H -0.707 2.270 2.281", "H -0.877 1.566 0.635", "H 1.321 0.558 -1.191", "H 1.147 2.076 -0.996", "H 1.188 -1.103 0.440"], "saddle 2": ["F 1.582 -0.333 -1.404", "Si 0.020 -0.478 -0.750", "F -0.563 0.374 -2.098", "F -1.378 -0.016 0.091", "C -0.448 -2.220 -1.275", "F 0.751 -0.794 0.753", "O 0.047 2.051 2.597", "O 0.590 1.763 -0.101", "H -1.500 -2.265 -1.600", "H 0.172 -2.567 -2.119", "H -0.324 -2.945 -0.454", "H -0.776 2.549 2.731", "H 1.551 1.841 -0.195", "H -0.143 1.172 2.960", "H 0.419 1.868 0.865"], "intermediate 2": ["F 1.170 -0.342 0.473", "Si -0.444 -0.696 0.023", "F -0.178 0.110 -1.457", "F -2.126 -0.644 -0.282", "C -0.119 -2.469 -0.553", "F -0.797 -1.026 1.667", "O 1.282 2.971 0.137", "O -0.789 1.302 0.682", "H 0.283 -3.088 0.265", "H -1.034 -2.963 -0.920", "H 0.619 -2.494 -1.373", "H 2.005 2.483 -0.288", "H -0.023 1.902 0.486", "H 1.032 3.649 -0.510", "H -0.882 1.304 1.648"], "saddle 3": ["F -1.134 -0.691 0.461", "Si 0.370 -0.095 1.031", "F 1.871 0.519 1.496", "F 0.585 -1.467 1.963", "C 1.325 -1.086 -0.633", "F -0.418 0.788 2.215", "O -2.381 1.151 -1.136", "O 0.298 1.248 -0.241", "H 0.716 -1.997 -0.684", "H 2.322 -1.308 -0.229", "H 1.492 -0.790 -1.691", "H -0.595 1.374 -0.636", "H -2.286 0.377 -0.548", "H 0.818 0.227 -0.701", "H -2.982 1.749 -0.666"], "intermediate 3": ["F -1.014 -2.371 0.667", "Si -0.193 -1.177 -0.124", "F 0.731 -2.392 -0.926", "F -1.024 -0.024 0.877", "C -0.914 -0.455 -1.683", "F 1.837 1.379 1.870", "O -0.557 2.682 0.940", "O 1.252 -0.605 0.581", "H -0.597 -0.983 -2.593", "H -0.619 0.604 -1.771", "H -2.015 -0.473 -1.630", "H 0.339 2.575 1.304", "H 2.049 -1.073 0.285", "H -0.852 1.753 0.851", "H 1.577 0.562 1.349"]}, "run_times": ["search by a learned potential (OrbMol-v2) plus a model of solvation (15 atoms): 758 s on 16 vCPUs (AMD EPYC).", "convergence of saddles, with the descents to their ends, by B3LYP-D4 in C-PCM water, in PySCF, 7 runs (15 atoms): 306 to 687 s each on 4 vCPUs (AMD EPYC, Intel Xeon).", "relaxation of the lowest candidates by B3LYP-D4 in C-PCM water, in PySCF, 11 runs (2 to 15 atoms): 12 to 386 s each on 4 vCPUs (AMD EPYC, Intel Xeon).", "vibrations by B3LYP-D4 in C-PCM water, in PySCF, 9 runs (15 atoms): 121 to 241 s each on 16 vCPUs (AMD EPYC, Intel Xeon).", "def2-TZVPD single points in PySCF, in four functionals in SMD water, and in ωB97M-V also in C-PCM and a vacuum, 15 runs (2 to 15 atoms): 11 to 270 s each on 4 vCPUs (AMD EPYC, Intel Xeon).", "search by a learned potential (OrbMol-v2) plus a model of solvation, 5 runs (2 to 8 atoms): 11 to 398 s each on 4 vCPUs (AMD EPYC, Intel Xeon).", "vibrations by B3LYP-D4 in C-PCM water, in PySCF, 5 runs (2 to 8 atoms): 7 to 71 s each on 4 vCPUs (AMD EPYC)."]}